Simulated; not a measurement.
{"formula": "PdAs2", "space_group": "Pa-3", "property": "Seebeck coefficient against doping and temperature", "of": {"carriers": "holes"}, "method": {"name": "Boltzmann equation at a constant relaxation time, on HSE06's bands with spin–orbit coupling, as our own script fitted them to its levels and r²SCAN's", "program": "The DFT code and BoltzTraP2 26.3.1", "known_error": "In our tests on five undoped semimetals at 300 K, it had the wrong sign in two, and missed the measured coefficients by 8 to 79 μV/K, while it gave another, Fe₂VAl, a false gap of about 1 eV. In later tests with the DFT code on ScAs and WSi₂, whose bands overlap by over 1 eV, it had the right signs, and missed their small coefficients by up to 7 μV/K. Our only test on a doped crystal whose bands overlap by over 0.1 eV in r²SCAN was Cu₃SbSe₄, which is really a semiconductor, and there it missed measured coefficients by up to 370 μV/K."}, "notes": ["BoltzTraP2 interpolated the bands from 637 k-points that symmetry leaves distinct, and misses further points near the edges by about 3 meV.", "Each mass is that of one parabolic band with as many holes and the same conductivity or Seebeck coefficient. Those are of the holes alone, and count the undoped crystal's own among them.", "While one sign of carrier conducts, the coefficient depends on how the relaxation time changes with energy, and not on its length. The second set of values has scattering in proportion to the density of states, which in doped crystals missed measurements by more, nearly always falling short, and sometimes had the wrong sign. Among undoped semimetals it had the measured sign in CoSi, NbP, NbAs, TaAs and ScAs, but on r²SCAN's bands not in Fe₂VAl.", "Doping only moves the Fermi level in the static crystal's bands, which is crude at 10²¹ per cm³. Phonon drag and polarons are left out, and whether the crystal can be so doped or so heated isn't calculated."], "caution": "Some of these results are doubtful; see the notes after them.", "values": {"net_doping_per_cm3": [1e+18, 1e+19, 1e+20, 1e+21], "seebeck_coefficient_microvolt_per_K": {"300 K": [14, 15, 18, 36], "600 K": [25, 25, 32, 63], "900 K": [30, 31, 38, 75]}, "seebeck_coefficient_with_scattering_by_density_of_states_microvolt_per_K": {"300 K": [14, 14, 16, -5], "600 K": [10, 11, 13, 8], "900 K": [4, 4, 6, 15]}, "conductivity_over_relaxation_time_1e18_per_ohm_m_s": {"300 K": [64, 64, 67, 110], "600 K": [71, 72, 74, 120], "900 K": [83, 84, 85, 120]}, "undoped_seebeck_coefficient_microvolt_per_K": {"300 K": 14, "600 K": 25, "900 K": 30}, "undoped_seebeck_coefficient_with_scattering_by_density_of_states_microvolt_per_K": {"300 K": 14, "600 K": 10, "900 K": 4}, "undoped_conductivity_over_relaxation_time_1e18_per_ohm_m_s": {"300 K": 64, "600 K": 71, "900 K": 83}, "undoped_carriers_of_each_sign_per_cm3": {"300 K": 2.5e+20, "600 K": 3.1e+20, "900 K": 4.1e+20}, "fermi_level_below_the_valence_band_top_eV": {"300 K": [0.14, 0.14, 0.15, 0.3], "600 K": [0.14, 0.14, 0.15, 0.28], "900 K": [0.13, 0.13, 0.14, 0.27]}, "conductivity_mass_in_electron_masses": {"300 K": [0.19, 0.19, 0.2, 0.26], "600 K": [0.21, 0.22, 0.22, 0.27], "900 K": [0.25, 0.25, 0.25, 0.29]}, "seebeck_mass_in_electron_masses": {"300 K": [0.96, 0.96, 0.97, 1.4], "600 K": [1.1, 1.1, 1.1, 1.4], "900 K": [1.2, 1.2, 1.2, 1.4]}, "highest_power_factor_over_relaxation_time_1e10_W_per_m_K2_s": {"300 K": 14, "600 K": 47, "900 K": 69}, "doping_at_that_power_factor_per_cm3": {"300 K": 1e+21, "600 K": 1e+21, "900 K": 1e+21}, "seebeck_coefficient_at_that_power_factor_microvolt_per_K": {"300 K": 36, "600 K": 63, "900 K": 75}, "overlap_of_these_bands_eV": 0.39}, "structure": {"cell": {"a": 6.028}, "sites": [["Pd", "4a", 0, 0, 0], ["As", "8c", 0.3841, 0.3841, 0.3841]], "relaxed_in": "r²SCAN", "starting_structure": "a measured one from the Crystallography Open Database"}, "ground_state": {"method": "r²SCAN", "program": "dft", "energy_above_hull_meV_per_atom": 0, "magnetic_order": "none"}, "notes_on_the_results": {"notes": ["The bands are r²SCAN's, corrected by a fit to HSE06's own levels at 34 k-points. Near the edges the fit misses a point that is left out of it by about 4 meV, on average.", "The bands have an overlap of 0.39 eV, against an overlap of 0.45 eV in r²SCAN with spin–orbit coupling. A narrow gap or an overlap can change much with the method, and these results with it.", "Within 0.3 eV of their top, the valence bands have maxima at a point near k = (0.38, 0, 0.35) (12 valleys) and at a point near k = (0.28, 0, 0) (6 valleys, 0.29 eV lower). Here k is in the reciprocal axes of the conventional cell. Valleys with a barrier of under 15 meV between them count as one.", "If the real crystal has a gap, even HSE06 may leave it too narrow or closed, since the structure was relaxed without one, which can move the bonds that set it.", "The undoped crystal's own electrons and holes change the coefficient by 10 μV/K or more up to 10²⁰ per cm³ at 300 K, up to 10²¹ at 600 K and up to 10²¹ at 900 K, and the second set's often at heavier doping and lower temperature too. Those values hang on the overlap, and on giving electrons and holes the same relaxation time.", "The undoped values hang on the overlap, and the coefficient above all on the assumption that electrons and holes have the same relaxation time.", "The highest power factor is sought among the dopings of 10¹⁷ to 10²¹ per cm³ that give the coefficient the carriers' own sign, and leave the Fermi level within 0.5 eV of the overlap. At 300, 600 and 900 K it is still rising at one of those limits. At 300, 600 and 900 K its coefficient is under 100 μV/K in size, so the carriers' own conduction of heat would leave a poor thermoelectric."]}, "run_times": {"this_property": ["r²SCAN+SOC single point with band energies, 15 runs (12 atoms, 250 k-points): from 14 s (bands at 4 k-points) to 49 s (bands at 67 k-points) on 16 vCPUs (AMD EPYC), summing to 8.0 min.", "Gaussian-process model of a hybrid's correction to the bands, 3 runs: 2 to 4 s each on 4 vCPUs (Intel Xeon), summing to 8 s.", "HSE06+SOC single point with band energies, 5 runs (12 atoms, 3×3×3 k-mesh, bands at 6 k-points, light settings): 3.1 to 4.5 min each on 32 vCPUs (AMD EPYC), summing to 19 min.", "BoltzTraP2, band interpolation and Boltzmann transport (12 atoms, 12 bands, 637 irreducible k-points): 18 s on 4 vCPUs (Intel Xeon).", "BoltzTraP2, band interpolation and search for valleys (12 atoms, 12 bands, 637 irreducible k-points): 14 s on 4 vCPUs (Intel Xeon).", "Together these used 12 vCPU-hours."]}}